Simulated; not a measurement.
{"material": "amorphous Ho₂O₃ on Ge₇Sn", "family": "amorphous insulators on silicon, germanium and other cubic channels", "design": {"channel": "Ge7Sn", "host": "Ho", "guest": null, "share": 0.3, "nitrogen": 0}, "what": "band alignment of amorphous Ho₂O₃ and Ge₇Sn(001), as the mean of 10 stacks", "method": "A stack is periodic, with two abrupt interfaces on Ge₇Sn(001), and has no native oxide, interlayer, hydrogen or fixed charge. The insulator has just enough extra anions to take the electrons of the faces' cut bonds. The channel is an unstrained, ordered cell of eight atoms, and not a random alloy. The insulator was melted and quenched between the faces by the learned potential PET-MAD, with every mass set to 25 u, under restraints that keep the channel whole, its back bonds free of anions, the anions apart and the film unpolarised. Then r²SCAN relaxed it for up to about eight steps at one k-point, with the channel's inner planes held, and lined up the two sides by the potentials at their atoms. The insulator's edges are medians over 6 cells of the glass alone, which PET-MAD quenched and r²SCAN relaxed. They are from PBE0 with 1/ε∞ of exact exchange, in one snapshot of PET-MAD's zero-point and 300 K vibrations. The channel's edges are HSE06's at r²SCAN's lattice, with the valence edge raised as spin–orbit coupling raises r²SCAN's. The code is our DFT code, but for the channel's lattice and spin–orbit shift and the glass's ε∞, which are VASP's. The optical permittivity is from r²SCAN in VASP.", "check_against_measurements": {"summary": "This method failed its check, against internal photoemission from one group on 12 channels and photoemission from seven groups on silicon. Between channels, a change in the insulator's conduction edge over the channel's valence edge was 0.68 eV off (root mean square), where 0.5 was allowed and predicting no change gives 0.70. A change of insulator was 0.69 eV off for electrons, against 0.64, and 0.87 for holes, against 0.92. Without silica, both were about twice as far off as predicting no change. Against internal photoemission, the conduction edges of insulators other than silica lay 0.5 eV too low on silicon, on average, and 0.5 eV too high on germanium. Barriers for holes were 0.7 eV too high on average, and Al₂O₃'s and HfO₂'s on silicon 0.9 to 2.3 eV too high. Nine of the alloy channels weren't compared, SiGe among them. The channel's gap, which the barrier for electrons subtracts, is unchecked, as are the density, the permittivity and the bonds.", "properties": {}}, "known_limit": "Where our DFT code holds a lanthanide's 4f shell in the core, it uses pslibrary's PAW files with an added f projector. That projector was set by agreement with VASP, so a repeat in VASP isn't wholly independent.", "caveats": ["The potential feels no long-range field, and it sets where the ions near the interface end up, and so the interface's dipole. Melting eight pairs again in r²SCAN moved their mean barriers by up to 0.7 eV, and the standard errors leave that out.", "A stack has a gap if r²SCAN gives it over 0.3 eV at its one k-point. The others are averaged in, and the mean is unsound if they are the majority.", "The learned potential treated Ho as Y. DFT has Ho with its 4f shell in the core, so the edges leave out any 4f levels.", "By our own rule, a cell is partly crystallised if its cations' strongest Bragg peak is over half a perfect crystal's. Glassy ones have 0.15 to 0.4 of it, and some lie between.", "The hybrid's gaps of these glasses can miss those of real films by about 2 eV either way. Silica's is 9.9 eV against a measured 8.9 (Afanas'ev and Stesmans, 2000)."], "caution": "Some of these results are doubtful; see the notes after them.", "percent_of_stacks_with_a_gap": 100.0, "channel_gap_ev": 0.019, "values": {"electron_barrier_ev": 2.734, "hole_barrier_ev": 2.49, "insulator_gap_ev": 5.244, "density_g_cm3": 8.359, "optical_permittivity": 3.783}, "standard_errors_of_sampling": {"electron_barrier_ev": 0.128, "hole_barrier_ev": 0.121, "insulator_gap_ev": 0.078, "density_g_cm3": 0.037, "optical_permittivity": 0.019}, "standard_deviation_between_stacks_ev": 0.373, "with_the_glass_edges_from": {"r2scan": {"electron_barrier_ev": 2.102, "hole_barrier_ev": 1.487}, "hse06": {"electron_barrier_ev": 2.455, "hole_barrier_ev": 2.138}, "dielectric_dependent_pbe0_at_rest": {"electron_barrier_ev": 2.843, "hole_barrier_ev": 2.606}}, "partly_crystallised_but_counted_with_the_rest": {"stacks": "4 of 10", "cells_of_the_glass": "0 of 6"}, "definitions": "The barrier for holes is the channel's valence edge less the insulator's, and that for electrons is the insulator's conduction edge less the channel's. By our own rule, the glass's valence edge passes over one filled level for every 20 anions, which in oxides usually puts it 0.2 to 0.7 eV under the highest, and with nitrogen can put it further. Its conduction edge passes over up to as many empty levels that are spread over fewer than ten atoms.", "notes_on_the_results": {"caveats": ["The channel has next to no gap in this calculation, and any that the real one has would lower the barrier for electrons."]}, "run_times": ["r²SCAN and HSE06 on the channel's crystal in our DFT code (8 atoms): 55 s on 16 vCPUs (Intel Xeon).", "melt, quench and vibrations of the glass with PET-MAD, 6 runs (95 atoms): 888 to 1,069 s each on 4 vCPUs (Intel Xeon).", "r²SCAN relaxation of the glass in our DFT code, 6 runs (95 atoms): 86 to 418 s each on 16 vCPUs (AMD EPYC).", "levels of the glass in our DFT code, once with HSE06 and twice with dielectric-dependent PBE0, 6 runs (95 atoms): 182 to 625 s each on 16 vCPUs (AMD EPYC, Intel Xeon).", "melt and quench of the insulator on the channel with PET-MAD, 10 runs (229 atoms): 787 to 1,565 s each on 16 vCPUs (AMD EPYC, Intel Xeon).", "r²SCAN relaxation of the stack in our DFT code, 10 runs (229 atoms): 390 to 1,301 s each on 16 vCPUs (AMD EPYC, Intel Xeon)."]}